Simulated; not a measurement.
{"formula": "ZnSb2O6", "space_group": "P4_2/mnm", "property": "the band gap in LAK, TASK, mTASK or HLE17, semilocal stand-ins for a hybrid", "method": {"name": "a meta-GGA made for gaps, starting from the crystal as relaxed in r²SCAN", "program": "VASP 6.6.1", "settings": {"functional": "HLE17"}, "run_in": "HLE17", "in_general": "Each meta-GGA is self-consistent on the ground state's structure and magnetic order, without spin–orbit coupling. Against measured gaps, our mean signed errors for s–p semiconductors and for insulators over 4.5 eV were: TASK +0.1 and −0.5 eV, mTASK +0.4 and +0.5, LAK −0.2 and −2.4, HLE17 −0.3 and −1.7, and r²SCAN −0.6 and −2.5. All were low for oxides with empty d shells, and TASK averaged −0.7 in oxides and fluorides. VASP gives the levels, and our own scripts find the band edges. Any check in GPAW calls Libxc through a wrapper of our own for LAK and HLE17, and makes some of its PAW files afresh.", "caveats": ["HLE17's authors scaled its exchange and correlation empirically, partly to match semiconductors' measured band gaps, and this crystal may have been among those used."]}, "values": {"band_gap_in_HLE17_in_eV": 1.11, "excess_of_the_least_direct_gap_over_the_band_gap_in_HLE17_in_eV": 0}, "structure": {"cell": {"a": 4.682, "c": 9.294}, "sites": [["Zn", "2a", 0, 0, 0], ["Sb", "4e", 0, 0, 0.3322], ["O", "4f", 0.3111, 0.3111, 0], ["O", "8j", 0.3007, 0.3007, 0.3267]], "relaxed_in": "r²SCAN", "starting_structure": "a measured one from the Crystallography Open Database"}, "notes_on_the_results": {"notes": ["Band gap in HLE17, by VASP, on the structure that r²SCAN gave: 1.11 eV, direct, at Γ.", "Band gap in r²SCAN itself, by our DFT code in the ground state: 1.65 eV, indirect, from a point near k = (0.43, 0, 0) to Γ. Here k is in the reciprocal axes of the conventional cell."]}, "run_times": {"this_calculation": ["VASP, HLE17 ground state and band-edge search (18 atoms, 75 k-points): 3.3 min on 16 vCPUs (AMD EPYC)."]}}